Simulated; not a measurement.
{"formula": "Ba5RhBr5", "space_group": "C2/m", "property": "band gap", "method": {"name": "HSE06, without phonons or spin–orbit coupling", "program": "dft", "known_error": "We have no test on such magnets, and in our tests on 44 magnetic insulators of 3d metals HSE06 missed the measured gap by 0.7 eV on average."}, "notes": ["Whether the gap is direct is judged in the zone of the magnetic cell, which is twice as large as the crystal's primitive cell and folds its bands.", "In our tests on eight semiconductors of Ru or Ir, HSE06's gaps were 0.3 eV wider than measured on average, and r²SCAN's were the nearer in six.", "An atomic sphere holds only a third to three quarters of a 4d or 5d ion's spin.", "The remaining notes are on the crystal's structure and ground state.", "r²SCAN+rVV10 can choose the wrong magnetic order, or give one to a crystal that really has none."], "caution": "The crystal's structure or ground state is in some doubt; see the notes after the results.", "values": {"band_gap_eV": 0.45, "gap_type": "direct", "least_direct_gap_eV": 0.45, "sizes_of_the_largest_moments_within_atomic_spheres_μB": {"Rh": 0.26}}, "structure": {"cell": {"a": 15.11, "b": 6.576, "c": 9.315, "beta": 107.12}, "sites": [["Ba", "2a", 0, 0, 0], ["Ba", "4i", 0.3467, 0, 0.6862], ["Ba", "4i", 0.3639, 0, 0.1519], ["Rh", "2b", 0, 0.5, 0], ["Br", "2d", 0, 0.5, 0.5], ["Br", "4i", 0.1777, 0, 0.8461], ["Br", "4i", 0.1928, 0, 0.333]], "relaxed_in": "r²SCAN+rVV10", "starting_structure": "a calculated one from the Alexandria database"}, "ground_state": {"method": "r²SCAN+rVV10", "program": "dft", "energy_above_hull_meV_per_atom": 44, "band_gap_eV": 0.23, "magnetic_order": "antiferromagnetic"}, "notes_on_the_results": {"notes": ["The remaining notes are on the crystal's structure and ground state.", "In its magnetic order, a distortion strains the crystal by up to 0.2% and shifts atoms by up to 0.01 Å, which is averaged out in the structure that is given."]}, "run_times": {"this_property": ["HSE06 single point with band energies, 2 runs (22 atoms, 8 k-points, spin-polarised): 70 s (bands at 6 k-points) and 75 s (bands at 7 k-points) on 32 vCPUs (Intel Xeon).", "PBEsol+U single point (22 atoms, 4 k-points, spin-polarised): 25 s on 4 vCPUs (Intel Xeon).", "HSE06 single point (22 atoms, 8 k-points, spin-polarised): 1.9 min on 32 vCPUs (Intel Xeon).", "Together these used 2.3 vCPU-hours."]}}